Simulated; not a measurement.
{"formula": "Sr2Ag4GeSb3", "space_group": "P-4m2", "property": "optical response and colour of a metal", "method": {"name": "r²SCAN+rVV10", "program": "dft", "known_error": "In our tests on 21 metals, its reflectance near 633 nm missed the measured one by 4 percentage points in the median, but by 19 to 28 in copper, TiN and AuAl₂, and in an earlier test by 38 in VN."}, "notes": ["The spectrum is that of independent particles, without local fields or spin–orbit coupling. The free electrons' damping isn't calculated, but taken as 0.1 eV. The transitions between bands are smeared by 0.1 eV, and their lifetimes, which would smooth peaks and dips, are left out.", "A reflectance is a flat surface's at normal incidence, and the colour is that of its mirror reflection in daylight. They and ε are means over polarisations. The film is free-standing and has that mean ε, and the sunlight is AM1.5G. The sphere is far smaller than the wavelength, and a value for a range is a mean over photon energy. The dip is the lowest clear local minimum from 390 to 750 nm, and its place is only rough.", "r²SCAN+rVV10 puts the filled d bands of Ag too high, so any transitions from them begin too low, in a true metal by some tenths of an eV.", "The lowest plasmon is taken as the first energy at which ε₁ rises through zero with an ε₂ under 2, or under 5 if that zero is sharp. The strongest peak of energy loss can lie far higher. Over 8 eV ε₁ often grazes zero, so the plasmon can be many eV wide, and another zero could have counted. Its energy hasn't been tested against measurement."], "structure": {"cell": {"a": 4.548, "c": 11.9}, "sites": [["Sr", "2g", 0, 0.5, 0.2465], ["Ag", "1a", 0, 0, 0], ["Ag", "1b", 0.5, 0.5, 0], ["Ag", "2g", 0, 0.5, 0.6341], ["Ge", "1c", 0.5, 0.5, 0.5], ["Sb", "1d", 0, 0, 0.5], ["Sb", "2g", 0, 0.5, 0.86]], "relaxed_in": "r²SCAN+rVV10", "starting_structure": "a calculated one from the Alexandria database"}, "values": {"unscreened_plasma_energy_of_free_electrons_eV": 2.83, "least_unscreened_plasma_energy_over_polarisations_eV": 1.74, "polarisation_of_plasmon_and_onset": "across c", "lowest_plasmon_eV": 12.26, "interband_onset_eV": null, "reflectance_percent": {"450 nm": 39, "550 nm": 36, "633 nm": 45, "650 nm": 47}, "permittivity_at_633_nm": {"ε1": 5.0, "ε2": 12}, "dip_in_reflectance": {"wavelength_nm": 530, "reflectance_percent": 36}, "interband_ε2": {"0.5 eV": 87, "0.75 eV": 32, "1 eV": 22, "1.25 eV": 13, "1.5 eV": 9.3, "2 eV": 11, "3 eV": 12, "5 eV": 6.3}, "colour_CIELAB": {"L*": 68, "a*": 7, "b*": -1, "C*": 7}, "sunlight_absorbed_by_an_opaque_piece_percent": 49, "daylight_through_a_10_nm_film_percent": 37, "width_of_hyperbolic_range_eV": 0.0, "absorption_of_a_small_sphere_in_water_um2_per_um3": {"400 to 700 nm": 17, "700 to 1350 nm": 6.9}, "mean_interband_ε2_from_800_to_2500_nm": 27}, "ground_state": {"method": "r²SCAN+rVV10", "program": "dft", "energy_above_hull_meV_per_atom": 65, "magnetic_order": "none"}, "notes_on_the_results": {"notes": ["The free electrons' plasma energy is 2.83 eV (3.2 across c and 1.7 along c). The plasmon is given for light polarised across c, where the crystal conducts best. That polarisation's ε₁ first rises through zero at 0.28 eV, but with an ε₂ of 124 that is too damped to count as a plasmon. The lowest zero that is sharp, or has little loss, is the plasmon at 12.26 eV.", "Up to 8 eV, the mean ε₂ of the transitions between bands has local peaks of 101 at 0.4 eV and 15 at 3.3 eV. For light polarised across c, the ε₂ of the transitions between bands is already over 1 at 0.3 eV, the lowest energy that is looked at, so no onset is given. A clear window, in which it stays under 1 just above the plasmon, is looked for only where the plasmon lies under 5 eV.", "At 633 nm, by axis, ε is −1.6 + 6.6i across c and 18 + 21i along c. Depending on the polarisation, it reflects 42% across c and 50% along c, a contrast of 9 points by the unrounded values.", "Between 0.5 and 5 eV, a small sphere of it in water absorbs with its most prominent peak at 1.98 eV, where its cross-section for each volume is 21 μm² per μm³ and ε is −1.4 + 6.6i for the polarisation that absorbs most. By 5 eV that cross-section has risen further, to 85. The sphere's plasmon needs ε₁ near −3.5 and a small ε₂.", "From 0.41 eV to 2.08 eV, ε₁ is negative for one polarisation and positive for another, and that is the widest of several such stretches. But to count as hyperbolic it has to be larger in size than ε₂ in both, and no such range is 0.05 eV wide. Within that stretch it comes nearest at 1.16 eV, where ε is −18 + 20i across c and 12 + 6.5i along c."]}, "run_times": {"this_property": ["r²SCAN+rVV10 single point with independent-particle optics (10 atoms, 256 k-points, 128-point k-mesh for the optics, 157 bands, k·p interpolation between the k-points): 1.8 min on 4 vCPUs (AMD EPYC)."]}}